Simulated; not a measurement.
{"formula": "Ca3P14", "space_group": "P2_1/c", "property": "spin–orbit splittings at the band edges", "method": {"name": "r²SCAN with spin–orbit coupling", "program": "dft", "known_error": "In our tests on 11 semiconductors with no atom heavier than tellurium, r²SCAN's split-off energies were typically 5% under the measured ones (in Carrier and Wei, arXiv:cond-mat/0403409), while its gaps are usually too narrow, and its spin splittings have had only one test against measurement (Sakano et al., arXiv:1205.3005)."}, "notes": ["The bands, and so the gap, were made self-consistent with spin–orbit coupling, with no atom moved.", "The crystal has an inversion, which with time reversal keeps every level twofold, so no band's spins are split.", "Coordinates of k are in the reciprocal axes of the conventional cell.", "The remaining notes are on the crystal's structure and ground state.", "The gap in r²SCAN is typically 20 to 30% too narrow, by our tests."], "caution": "The crystal's structure or ground state is in some doubt; see the notes after the results.", "structure": {"cell": {"a": 6.24, "b": 12.8, "c": 11.751, "beta": 124.45}, "sites": [["Ca", "2a", 0, 0, 0], ["Ca", "4e", 0.3238, 0.1477, 0.4305], ["P", "4e", 0.0352, 0.6388, 0.8701], ["P", "4e", 0.1758, 0.5138, 0.1778], ["P", "4e", 0.2052, 0.2437, 0.1216], ["P", "4e", 0.2089, 0.078, 0.8466], ["P", "4e", 0.415, 0.6867, 0.7318], ["P", "4e", 0.4223, 0.6565, 0.5506], ["P", "4e", 0.4706, 0.5246, 0.808]], "relaxed_in": "r²SCAN", "starting_structure": "a guess, made by putting other elements into another crystal's structure, and relaxing or resizing it with learned potentials"}, "values": {"r²SCAN_gap_without_the_coupling_eV": 1.66, "r²SCAN_gap_with_the_coupling_eV": 1.66, "valence_top_at": "Γ", "conduction_bottom_at": "near k = (0.5, 0, −0.63)", "valence_spin_splitting_meV": 0, "valence_spin_splitting_coefficient_α_eV_Å": 0, "conduction_spin_splitting_meV": 0, "conduction_spin_splitting_coefficient_α_eV_Å": 0}, "ground_state": {"method": "r²SCAN", "program": "dft", "energy_above_hull_meV_per_atom": 40, "magnetic_order": "none"}, "notes_on_the_results": {"notes": ["Without the coupling, neither edge is a threefold level that lies clear of the other bands, so no split-off energy is given.", "The remaining notes are on the crystal's structure and ground state.", "The crystal's relaxation moved far from the starting structure."]}, "run_times": {"this_property": ["r²SCAN+SOC single point with band energies (34 atoms, 12 k-points, with a search for the band edges over many further k-points): 26 s on 16 vCPUs (AMD EPYC)."]}}